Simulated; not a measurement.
{"formula": "Ti2MnAu", "space_group": "P4/mmm", "property": "optical response and colour of a metal", "method": {"name": "r²SCAN", "program": "dft", "known_error": "In our tests on 21 metals, its reflectance near 633 nm missed the measured one by 4 percentage points in the median, but by 19 to 28 in copper, TiN and AuAl₂, and in an earlier test by 38 in VN."}, "notes": ["The spectrum is that of independent particles, without local fields or spin–orbit coupling. The free electrons' damping isn't calculated, but taken as 0.1 eV. The transitions between bands are smeared by 0.1 eV, and their lifetimes, which would smooth peaks and dips, are left out.", "A reflectance is a flat surface's at normal incidence, and the colour is that of its mirror reflection in daylight. They and ε are means over polarisations. The film is free-standing and has that mean ε, and the sunlight is AM1.5G. The sphere is far smaller than the wavelength, and a value for a range is a mean over photon energy. The dip is the lowest clear local minimum from 390 to 750 nm, and its place is only rough.", "r²SCAN puts the filled d bands of Au too high, so any transitions from them begin too low, in a true metal by some tenths of an eV. These are the figures of the magnetic order that is given, and can change much with that order. The plasma energy and colour can be far off if the moments are false.", "The lowest plasmon is taken as the first energy at which ε₁ rises through zero with an ε₂ under 2, or under 5 if that zero is sharp. The strongest peak of energy loss can lie far higher. Over 8 eV ε₁ often grazes zero, so the plasmon can be many eV wide, and another zero could have counted. Its energy hasn't been tested against measurement.", "The remaining notes are on the crystal's structure and ground state.", "r²SCAN can give a metal moments that are too large, or that the real one lacks, and can choose the wrong order."], "structure": {"cell": {"a": 2.986, "c": 7.286}, "sites": [["Ti", "2g", 0, 0, 0.2377], ["Mn", "1c", 0.5, 0.5, 0], ["Au", "1d", 0.5, 0.5, 0.5]], "relaxed_in": "r²SCAN", "starting_structure": "a calculated one from the Open Quantum Materials Database"}, "values": {"unscreened_plasma_energy_of_free_electrons_eV": 4.07, "least_unscreened_plasma_energy_over_polarisations_eV": 2.32, "polarisation_of_plasmon_and_onset": "across c", "lowest_plasmon_eV": 12.8, "interband_onset_eV": null, "reflectance_percent": {"450 nm": 45, "550 nm": 51, "633 nm": 53, "650 nm": 55}, "permittivity_at_633_nm": {"ε1": -2.7, "ε2": 15}, "dip_in_reflectance": {"wavelength_nm": 490, "reflectance_percent": 45}, "interband_ε2": {"0.5 eV": 69, "0.75 eV": 46, "1 eV": 43, "1.25 eV": 33, "1.5 eV": 25, "2 eV": 15, "3 eV": 15, "5 eV": 8.6}, "plasmonic_quality_−ε1/ε2_at_633_nm": 0.18, "colour_CIELAB": {"L*": 76, "a*": 1, "b*": 4, "C*": 4}, "sunlight_absorbed_by_an_opaque_piece_percent": 41, "daylight_through_a_10_nm_film_percent": 30, "width_of_hyperbolic_range_eV": 0.0, "absorption_of_a_small_sphere_in_water_um2_per_um3": {"400 to 700 nm": 17, "700 to 1350 nm": 5.2}, "mean_interband_ε2_from_800_to_2500_nm": 42}, "ground_state": {"method": "r²SCAN", "program": "dft", "energy_above_hull_meV_per_atom": 48, "magnetic_order": "antiferromagnetic"}, "notes_on_the_results": {"notes": ["The free electrons' plasma energy is 4.07 eV (4.7 across c and 2.3 along c). The plasmon is given for light polarised across c, where the crystal conducts best. That polarisation's ε₁ first rises through zero at 0.84 eV, but with an ε₂ of 38 that is too damped to count as a plasmon. The lowest zero that is sharp, or has little loss, is the plasmon at 12.80 eV.", "Up to 8 eV, the mean ε₂ of the transitions between bands has a local peak of 74 at 0.4 eV. For light polarised across c, the ε₂ of the transitions between bands is already over 1 at 0.3 eV, the lowest energy that is looked at, so no onset is given. A clear window, in which it stays under 1 just above the plasmon, is looked for only where the plasmon lies under 5 eV.", "At 633 nm, by axis, ε is −4.3 + 16i across c and 0.43 + 13i along c. Depending on the polarisation, it reflects 56% across c and 47% along c, a contrast of 9 points.", "The absorption of a small sphere of it in water has no strong, clear peak between 0.5 and 5 eV, but rises to 60 μm² per μm³ by 5 eV. The sphere's plasmon needs ε₁ near −3.5 and a small ε₂.", "From 2.88 eV to 4.47 eV, ε₁ is negative for one polarisation and positive for another, and that is the widest of several such stretches. But to count as hyperbolic it has to be larger in size than ε₂ in both, and no such range is 0.05 eV wide. Within that stretch it comes nearest at 3.04 eV, where ε is −2.4 + 14i across c and 2.9 + 14i along c."]}, "run_times": {"this_property": ["r²SCAN single point with independent-particle optics (8 atoms, 768 k-points, 192-point k-mesh for the optics, 130 bands, k·p interpolation between the k-points, spin-polarised): 2.9 min on 4 vCPUs (AMD EPYC)."]}}